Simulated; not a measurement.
{"formula": "RbSc(SO4)2", "space_group": "P-3m1", "property": "spin–orbit splittings at the band edges", "method": {"name": "r²SCAN with spin–orbit coupling", "program": "dft", "known_error": "In our tests on 11 semiconductors with no atom heavier than tellurium, r²SCAN's split-off energies were typically 5% under the measured ones (in Carrier and Wei, arXiv:cond-mat/0403409), while its gaps are usually too narrow, and its spin splittings have had only one test against measurement (Sakano et al., arXiv:1205.3005)."}, "notes": ["The bands, and so the gap, were made self-consistent with spin–orbit coupling, with no atom moved.", "The crystal has an inversion, which with time reversal keeps every level twofold, so no band's spins are split.", "The remaining notes are on the crystal's structure and ground state.", "The gap in r²SCAN is typically 20 to 30% too narrow, by our tests."], "values": {"r²SCAN_gap_without_the_coupling_eV": 4.75, "r²SCAN_gap_with_the_coupling_eV": 4.74, "valence_top_at": "A", "conduction_bottom_at": "Γ", "valence_spin_splitting_meV": 0, "valence_spin_splitting_coefficient_α_eV_Å": 0, "conduction_spin_splitting_meV": 0, "conduction_spin_splitting_coefficient_α_eV_Å": 0}, "structure": {"cell": {"a": 5.261, "c": 7.979}, "sites": [["Rb", "1a", 0, 0, 0], ["Sc", "1b", 0, 0, 0.5], ["S", "2d", "1/3", "2/3", 0.2777], ["O", "2d", "1/3", "2/3", 0.0965], ["O", "6i", 0.1809, 0.8191, 0.343]], "relaxed_in": "r²SCAN", "starting_structure": "a calculated one from the Materials Cloud three-dimensional crystals database, as copied in the data set Massive Atomic Diversity"}, "ground_state": {"method": "r²SCAN", "program": "dft", "energy_above_hull_meV_per_atom": 10, "magnetic_order": "none"}, "notes_on_the_results": {"notes": ["Without the coupling, neither edge is a threefold level that lies clear of the other bands, so no split-off energy is given.", "The remaining notes are on the crystal's structure and ground state.", "The crystal lies 10 meV per atom above another structure of this formula, one from OQMD in space group P-3."]}, "run_times": {"this_property": ["r²SCAN+SOC single point with band energies (12 atoms, 75 k-points, with a search for the band edges over many further k-points): 7 s on 16 vCPUs (AMD EPYC)."]}}